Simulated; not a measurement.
{"fragment": "CHN(CH)CH2CHN", "formula": "C4H5N2", "face": "CoSi₂(110)", "about": "Part of a network of reactions for the thermal atomic layer deposition of CoSi2 on itself. The slab was cut from the crystal at rev-vdW-DF2's lattice (a = 5.349 Å), and is 7.6 Å thick, with its lowest 60% of atoms held and Co and Si outermost. In rev-vdW-DF2 its surface energy is 16% above that of the lowest face that was tried, (111), at chemical potentials midway between those of the film's equilibria with its two neighbouring solids. In rev-vdW-DF2's tests of this slab with Cl, CO and an adatom, a finer k-mesh than the energies' moved an energy of adsorption by up to 0.03 eV (1.8%), a wider cell (where the site was the same) by 0.02 eV (1.3%), and more held layers by 0.03 eV (1.8%), where the percentages are of those energies' mean size.", "method": "Plane-wave PAW DFT. rev-vdW-DF2 made the structures and vibrations, from starts that learned potentials proposed, and r²SCAN+rVV10, optB88-vdW and RPBE are single points on those structures. optB88-vdW is close kin to rev-vdW-DF2, so their agreement shows little, and RPBE has no dispersion, so it binds large fragments too weakly. A star marks what is adsorbed. Each fragment is alone in its cell on a clean face, where a film that grows is crowded and rough. Energies are electronic, with no zero-point energy unless they say so. The slab is Co30Si60, with its lowest 54 atoms held, in a cell of 1.21 nm² by 25 Å, with a dipole correction. Its k-mesh is 2×2 shifted for structures and 3×3 shifted for energies, which are extrapolated from a Gaussian smearing of 0.2 eV. Each energy had a search for lower electronic states. rev-vdW-DF2's also tested for a magnet, and the other methods have spin only where it found one. Free molecules and solids were relaxed in rev-vdW-DF2 too, in cells and meshes of their own, and each method has one cutoff for them and the slab. Atoms count as bonded within 1.22 times the sum of their covalent radii plus 0.1 Å, and hollows of different stacking aren't told apart. Wavenumbers are with the slab held still, so by the reduced mass the stretch of a bond to one of its atoms is too low, by up to about half where that atom is much the lighter.", "search": "The learned potential PET-MAD relaxed 112 starts, which were made by docking it at random sites. It then tried 96 changes to the lowest. Another learned potential relaxed 144 more starts. DFT relaxed 5 of the proposed structures.", "known_errors": ["Against 9 binding energies of H, O and small molecules on Ru, Rh and Ir, derived from measurements, the mean absolute error was 0.33 eV (29% of the mean size) in rev-vdW-DF2, 0.49 (43%) in r²SCAN+rVV10, 0.33 (29%) in optB88-vdW and 0.29 (25%) in RPBE. In rev-vdW-DF2, all of them were too strong. RPBE's error is mostly that of NH₃ and two alkanes, which it binds too weakly or not at all. In rev-vdW-DF2, 7 differences between them of over 0.2 eV (0.61 on average) were 25% off, and 100% had the right sign. So rev-vdW-DF2 missed our pass mark (0.2 eV and 25%, with differences under 50% off and 85% right in sign). Trends between faces are barely tested. No measured case had a halogen, a precursor or a large ligand, or was on Mo or a compound.", "A random 75 early fragments were searched again, about three times as hard and from another seed. In rev-vdW-DF2 that found a state over 0.1 eV lower (3% of a mean formation energy) in 6 of them, by at most 0.8 eV. The larger ones among them had had about 50 to 65 starts on PET-MAD, where later ones have 112."], "first_starts_that_became_something_else_on_PET-MAD": {"cyclo[CH2CHNCHN(CH)]*": 6, "cyclo[CHCHN(CH2CHN)]*": 5, "CHN(CH)CH2CN* + H*": 4, "CHN(C)CH2CHN* + H*": 3, "others": 2}, "formation_energy_eV": {"reaction": "4 CH4(g) + 2 NH3(g) → CHN(CH)CH2CHN* + 8.5 H2(g)", "rev-vdW-DF2": 5.08, "r²SCAN+rVV10": 5.68, "optB88-vdW": 4.99, "RPBE": 7.3, "range": "2.31 eV, 40% of their mean size (0.69 eV without RPBE)", "signs": "agree"}, "in_rev-vdW-DF2": {"bonded": "C to 1 Co and 1 Si; N to 1 Si; C to 2 Si; N to 1 Co and 1 Si", "bonds_to_the_slab_Å": {"C1–Si(s)": [1.85], "C1–Co(s)": [2.02], "N3–Si(s)": [2.07], "C4–Si(s)": [1.94, 1.97], "N11–Si(s)": [1.8], "N11–Co(s)": [2.0]}, "own_bonds_Å": {"C1–N3": 1.51, "N3–C4": 1.52, "N3–C6": 1.5, "C6–C9": 1.52, "C9–N11": 1.28}, "bader_charge_e": -3.04, "bader_charges_e": {"C1": -0.65, "N3": -1.06, "C4": -0.93, "C6": 0.27, "C9": 0.65, "N11": -1.52}, "work_function_eV": {"clean": 5.09, "with_it": 4.13}, "d_band_centre_of_the_bonded_atoms_when_clean_eV": -1.17, "largest_move_of_a_slab_atom_Å": 0.55, "wavenumbers_cm-1": "153 219 230 338 352 376 395 481 538 589 600 680 689 712 763 840 845 894 910 988 1009 1164 1191 1228 1288 1294 1401 1560 2900 2959 2969 2974 3005", "poses_and_their_eV_above_it_on_the_structures_mesh": [["C to 1 Co and 1 Si; N to 1 Si; C to 2 Si; N to 1 Co and 1 Si", 0.0], ["C to 2 Si; N to 1 Si; C to 1 Co and 1 Si; N to 1 Co and 1 Si", 0.0], ["C to 1 Co and 1 Si (×2); N to 1 Co and 1 Si", 0.13], ["C to 1 Co and 1 Si (×2); N to 1 Co and 1 Si", 0.14], ["C to 2 Si; C to 1 Co; N to 1 Co and 1 Si", 0.31]], "structure_Å": "C1 0.00 0.00 1.30; H2 0.48 0.01 2.29; N3 -1.50 0.04 1.41; C4 -2.07 1.45 1.25; H5 -2.22 1.91 2.24; C6 -1.94 -0.63 2.67; H7 -2.98 -0.32 2.87; H8 -1.31 -0.31 3.51; C9 -1.95 -2.14 2.50; H10 -1.96 -2.77 3.40; N11 -2.08 -2.64 1.32; Co(s) 1.01 1.23 0.05; Si(s) 0.58 -1.13 -0.04; Si(s) -2.17 -1.37 0.05; Si(s) -3.52 1.57 -0.03; Si(s) -0.92 2.48 0.04; Co(s) -2.71 -4.15 0.17"}, "run_times": ["a search for a fragment's poses with the learned potential PET-MAD (101 atoms): 864 s on 16 vCPUs (AMD EPYC).", "relaxations with a learned potential, and not DFT (101 atoms): 27 s on one shared H100.", "rev-vdW-DF2 relaxation of a slab, 6 runs (90 to 101 atoms): 25 to 391 s each on 16 vCPUs (AMD EPYC, Intel Xeon).", "rev-vdW-DF2 single point on a slab, with a search for lower electronic states, 3 runs (90 to 101 atoms): 59 to 470 s each on 16 vCPUs (AMD EPYC, Intel Xeon).", "r²SCAN+rVV10 single point on a slab, with a search for lower electronic states, 2 runs (90 to 101 atoms): 132 to 166 s each on 16 vCPUs (AMD EPYC).", "optB88-vdW single point on a slab, with a search for lower electronic states, 2 runs (90 to 101 atoms): 85 to 154 s each on 16 vCPUs (Intel Xeon).", "RPBE single point on a slab, with a search for lower electronic states, 2 runs (90 to 101 atoms): 31 to 38 s each on 16 vCPUs (AMD EPYC).", "rev-vdW-DF2 force constants of an adsorbate by finite differences in the DFT code, 2 runs (101 atoms): 629 to 930 s each on 16 vCPUs (AMD EPYC, Intel Xeon)."]}